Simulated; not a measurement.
{"material": "β-Al₁.₂₅In₀.₂₅Ga₀.₅O₃/β-Al₀.₇₅Ga₁.₂₅O₃ on β-Ga₂O₃(010)", "family": "junctions of β-Ga₂O₃'s alloys", "design": {"substrate": "beta-Ga2O3", "face": "010", "first": "beta-Al1.25In0.25Ga0.5O3", "second": "beta-Al0.75Ga1.25O3"}, "junction": "β-Al₁.₂₅In₀.₂₅Ga₀.₅O₃/β-Al₀.₇₅Ga₁.₂₅O₃ on β-Ga₂O₃(010)", "structure": "β-gallia", "substrate": "β-Ga₂O₃", "face": "(010)", "method": {"program": "dft", "version": "0.2.0 for most permittivities and relaxations of superlattices", "settings": "PAW at 520 eV. Each layer is relaxed in r²SCAN as a strained bulk crystal. Its band edges are those of a dielectric-dependent hybrid, which is PBE0 with its share of exact exchange set once to the inverse of the layer's electronic permittivity in r²SCAN. r²SCAN adds the shifts from a finer k-mesh and from spin–orbit coupling. The potentials at the atoms of an r²SCAN superlattice line up the two layers, whose middles are held while the interfaces relax, and the barriers are the mean of its two interfaces'."}, "check_against_measurements": {"summary": "The barrier for electrons was compared with 10 measured junctions of β-(Al,Ga)₂O₃ on β-Ga₂O₃ (Bhuiyan et al., 2020, 2021 and 2023; Wakabayashi et al., 2018), each a valence offset from photoemission plus measured gaps, with up to 52% Al, which was rounded to eighths. Its mean error was 0.07 eV in a value and 0.12 eV in a change between two junctions, but nine of the ten come from one laboratory and are uncertain by 0.15 to 0.2 eV, and four are on (100), which isn't offered here since its calculated value depends by up to 0.2 eV on where the alloy's cell is cut. The barrier for holes, on which the type of alignment rests, failed its check, and the face's effect, alloys with In or more Al, other substrates and the gaps are unchecked.", "properties": {"barrier for electrons": {"bar": "met", "least_change_taken_as_resolved": "0.2 eV"}}, "failed": {"barrier for holes": "an error in a change of 0.133 eV, against a bar of 0.06 and 0.125 for predicting no change"}}, "warnings": "An alloy is one small ordered cell, the interfaces are undoped, and the atoms don't vibrate. Whether a layer could be grown, or would relax its strain, separate or take another structure, is untested.", "definitions": "The barrier for electrons is the second layer's conduction edge less the first's, and that for holes is the first's valence edge less the second's. Of the four methods, the last is the result, and the only one that the check against measurements speaks of. The substrate only sets the lattice in the plane. Strain is positive under tension, against a lattice that in an alloy is interpolated linearly between calculated ones.", "barriers_from_the_first_layer_into_the_second_eV": {"r²SCAN": {"electrons": 0.004, "holes": -0.057}, "HSE06": {"electrons": 0.054, "holes": -0.053}, "dielectric-dependent hybrid": {"electrons": 0.011, "holes": -0.149}, "that hybrid with spin–orbit coupling": {"electrons": 0.011, "holes": -0.148}}, "calculated_alignment": "between straddling and staggered, as one barrier is under 0.1 eV", "layers": [{"material": "β-Al₁.₂₅In₀.₂₅Ga₀.₅O₃", "is_an_ordered_model_of_an_alloy": true, "strains_along_the_cell_vectors_in_the_plane_percent": [1.15, 0.8], "principal_strains_in_the_plane_percent": [0.55, 1.26], "strain_along_the_growth_percent": -0.57, "mean_bonds_A": {"In–O": 2.133, "Al–O": 1.956, "Al–O in tetrahedra": 1.788, "Ga–O in tetrahedra": 1.842}, "electronic_permittivity_r2scan": 3.31, "share_of_exact_exchange": 0.302, "orbitals_of_the_edges_r2scan": {"valence": {"O 2p": 0.978, "Al 3p": 0.013}, "conduction": {"O 2s": 0.274, "O 2p": 0.115, "In 5s": 0.183, "In 5p": 0.007, "Al 3s": 0.153, "Al 3p": 0.016, "Ga 4s": 0.248}}, "gap_eV": {"r²SCAN": 3.557, "HSE06": 4.651, "dielectric-dependent hybrid": 5.918, "that hybrid with spin–orbit coupling": 5.919}, "structure_before_relaxing_A": {"symbols": ["O", "O", "O", "O", "O", "O", "O", "O", "O", "O", "O", "O", "In", "Al", "Al", "Al", "Al", "Al", "Ga", "Ga"], "cell": [[5.809, 0.0, 0.0], [-2.925066, 11.899769, 0.0], [0.0, 0.0, 2.988865]], "positions": [[0.156354, 1.963462, 0.0], [2.764431, 2.05866, 0.0], [0.04208, 5.902285, 0.0], [2.841854, 5.997484, 0.0], [0.119503, 9.841109, 0.0], [2.72758, 9.936307, 0.0], [4.304387, 0.047599, 1.494432], [1.582036, 3.891225, 1.494432], [4.190113, 3.986423, 1.494432], [-1.306179, 7.913346, 1.494432], [1.301898, 8.008545, 1.494432], [-1.420453, 11.85217, 1.494432], [2.990452, 4.045922, 0.0], [-0.106518, 7.853848, 0.0], [1.356015, 1.903963, 1.494432], [1.527919, 9.995806, 1.494432], [4.354899, 1.070979, 0.0], [-1.470965, 10.82879, 0.0], [-0.008432, 4.878905, 1.494432], [2.892366, 7.020864, 1.494432]]}, "structure_after_relaxing_A": {"symbols": ["O", "O", "O", "O", "O", "O", "O", "O", "O", "O", "O", "O", "In", "Al", "Al", "Al", "Al", "Al", "Ga", "Ga"], "cell": [[5.809, 0.0, 0.0], [-2.925066, 11.899769, 0.0], [0.0, 0.0, 2.987773]], "positions": [[0.133352, 1.700759, 0.0], [2.716427, 1.838043, 0.0], [0.10988, 6.065597, -0.0], [2.877985, 6.17653, -0.0], [0.094466, 9.885419, 0.0], [2.68972, 10.014821, 0.0], [4.275379, 0.016334, 1.493887], [1.431247, 3.733743, 1.493887], [4.381359, 3.947038, 1.493887], [-1.205162, 7.995172, 1.493887], [1.296515, 8.153105, 1.493887], [-1.458646, 11.726856, 1.493887], [2.957136, 4.036182, 0.0], [-0.040671, 7.960462, -0.0], [1.29331, 1.702451, 1.493887], [1.490793, 10.069649, 1.493887], [4.317387, 0.966297, 0.0], [-1.501552, 10.782545, 0.0], [0.045787, 4.989192, 1.493887], [2.934628, 7.237497, 1.493887]]}}, {"material": "β-Al₀.₇₅Ga₁.₂₅O₃", "is_an_ordered_model_of_an_alloy": true, "strains_along_the_cell_vectors_in_the_plane_percent": [1.24, 1.39], "principal_strains_in_the_plane_percent": [1.22, 1.45], "strain_along_the_growth_percent": -1.25, "mean_bonds_A": {"Al–O": 1.943, "Ga–O": 1.996, "Ga–O in tetrahedra": 1.851}, "electronic_permittivity_r2scan": 3.47, "share_of_exact_exchange": 0.288, "orbitals_of_the_edges_r2scan": {"valence": {"O 2p": 0.985, "Ga 4p": 0.005}, "conduction": {"O 2s": 0.302, "O 2p": 0.054, "Al 3s": 0.13, "Ga 4s": 0.495, "Ga 4p": 0.018}}, "gap_eV": {"r²SCAN": 3.505, "HSE06": 4.651, "dielectric-dependent hybrid": 5.781, "that hybrid with spin–orbit coupling": 5.781}, "structure_before_relaxing_A": {"symbols": ["O", "O", "O", "O", "O", "O", "O", "O", "O", "O", "O", "O", "Al", "Al", "Al", "Ga", "Ga", "Ga", "Ga", "Ga"], "cell": [[5.809, 0.0, 0.0], [-2.925066, 11.899769, 0.0], [0.0, 0.0, 2.967325]], "positions": [[0.156354, 1.963462, 0.0], [2.764431, 2.05866, 0.0], [0.04208, 5.902285, 0.0], [2.841854, 5.997484, 0.0], [0.119503, 9.841109, 0.0], [2.72758, 9.936307, 0.0], [4.304387, 0.047599, 1.483662], [1.582036, 3.891225, 1.483662], [4.190113, 3.986423, 1.483662], [-1.306179, 7.913346, 1.483662], [1.301898, 8.008545, 1.483662], [-1.420453, 11.85217, 1.483662], [2.990452, 4.045922, 0.0], [-0.106518, 7.853848, 0.0], [1.356015, 1.903963, 1.483662], [1.527919, 9.995806, 1.483662], [4.354899, 1.070979, 0.0], [-1.470965, 10.82879, 0.0], [-0.008432, 4.878905, 1.483662], [2.892366, 7.020864, 1.483662]]}, "structure_after_relaxing_A": {"symbols": ["O", "O", "O", "O", "O", "O", "O", "O", "O", "O", "O", "O", "Al", "Al", "Al", "Ga", "Ga", "Ga", "Ga", "Ga"], "cell": [[5.809, 0.0, 0.0], [-2.925066, 11.899769, 0.0], [0.0, 0.0, 2.95376]], "positions": [[0.21836, 1.962715, 0.0], [2.754704, 2.111545, -0.0], [0.033759, 5.935364, -0.0], [2.833933, 5.91884, 0.0], [0.085036, 9.783703, 0.0], [2.744145, 9.946777, -0.0], [4.305986, 0.058262, 1.47688], [1.589529, 3.864084, 1.47688], [4.138182, 4.002829, 1.47688], [-1.268801, 7.844284, 1.47688], [1.271935, 7.977441, 1.47688], [-1.406892, 11.941722, 1.47688], [2.953981, 4.054633, -0.0], [-0.094406, 7.811038, 0.0], [1.396392, 1.922382, 1.47688], [1.501408, 10.006443, 1.47688], [4.375224, 1.144055, -0.0], [-1.46109, 10.853336, -0.0], [-0.026263, 4.848927, 1.47688], [2.89422, 7.009311, 1.47688]]}}], "superlattice": {"thicknesses_A": {"β-Al₀.₇₅Ga₁.₂₅O₃": 10.3, "β-Al₁.₂₅In₀.₂₅Ga₀.₅O₃": 10.5}, "atoms_held": [2, 5, 9, 12, 16, 19, 22, 25, 29, 32, 36, 39, 44, 47, 50, 53, 58, 61, 64, 67, 71, 74, 78, 81, 85, 88, 93, 96, 100, 103, 107, 110, 113, 116, 121, 124, 127, 130, 135, 138], "structure_before_relaxing_A": {"symbols": ["O", "O", "O", "O", "O", "O", "O", "O", "O", "O", "O", "O", "O", "O", "O", "O", "O", "O", "O", "O", "O", "O", "O", "O", "O", "O", "O", "O", "O", "O", "O", "O", "O", "O", "O", "O", "O", "O", "O", "O", "O", "O", "Al", "Al", "Al", "Al", "Al", "Al", "Al", "Al", "Al", "Al", "Ga", "Ga", "Ga", "Ga", "Ga", "Ga", "Ga", "Ga", "Ga", "Ga", "Ga", "Ga", "Ga", "Ga", "Ga", "Ga", "Ga", "Ga", "O", "O", "O", "O", "O", "O", "O", "O", "O", "O", "O", "O", "O", "O", "O", "O", "O", "O", "O", "O", "O", "O", "O", "O", "O", "O", "O", "O", "O", "O", "O", "O", "O", "O", "O", "O", "O", "O", "O", "O", "O", "O", "In", "In", "In", "Al", "Al", "Al", "Al", "Al", "Al", "Al", "Al", "Al", "Al", "Al", "Al", "Al", "Al", "Al", "Al", "Al", "Al", "Ga", "Ga", "Ga", "Ga", "Ga", "Ga", "Ga"], "cell": [[5.809, 0.0, 0.0], [-2.925066, 11.899769, 0.0], [0.0, 0.0, 20.795366]], "positions": [[0.21836, 1.962715, 0.0], [0.21836, 1.962715, 2.95376], [0.21836, 1.962715, 5.90752], [0.21836, 1.962715, 8.86128], [2.754704, 2.111545, 2.95376], [2.754704, 2.111545, 5.90752], [2.754704, 2.111545, 8.86128], [0.033759, 5.935364, 0.0], [0.033759, 5.935364, 2.95376], [0.033759, 5.935364, 5.90752], [0.033759, 5.935364, 8.86128], [2.833933, 5.91884, 2.95376], [2.833933, 5.91884, 5.90752], [2.833933, 5.91884, 8.86128], [0.085036, 9.783703, 0.0], [0.085036, 9.783703, 2.95376], [0.085036, 9.783703, 5.90752], [0.085036, 9.783703, 8.86128], [2.744145, 9.946777, 2.95376], [2.744145, 9.946777, 5.90752], [2.744145, 9.946777, 8.86128], [4.305986, 0.058262, 1.47688], [4.305986, 0.058262, 4.43064], [4.305986, 0.058262, 7.3844], [1.589529, 3.864084, 1.47688], [1.589529, 3.864084, 4.43064], [1.589529, 3.864084, 7.3844], [1.589529, 3.864084, 10.33816], [4.138182, 4.002829, 1.47688], [4.138182, 4.002829, 4.43064], [4.138182, 4.002829, 7.3844], [-1.268801, 7.844284, 1.47688], [-1.268801, 7.844284, 4.43064], [-1.268801, 7.844284, 7.3844], [-1.268801, 7.844284, 10.33816], [1.271935, 7.977441, 1.47688], [1.271935, 7.977441, 4.43064], [1.271935, 7.977441, 7.3844], [1.518174, 0.041953, 1.47688], [1.518174, 0.041953, 4.43064], [1.518174, 0.041953, 7.3844], [1.518174, 0.041953, 10.33816], [2.953981, 4.054633, 0.0], [2.953981, 4.054633, 2.95376], [2.953981, 4.054633, 5.90752], [2.953981, 4.054633, 8.86128], [-0.094406, 7.811038, 2.95376], [-0.094406, 7.811038, 5.90752], [-0.094406, 7.811038, 8.86128], [1.396392, 1.922382, 1.47688], [1.396392, 1.922382, 4.43064], [1.396392, 1.922382, 7.3844], [1.501408, 10.006443, 1.47688], [1.501408, 10.006443, 4.43064], [1.501408, 10.006443, 7.3844], [1.501408, 10.006443, 10.33816], [4.375224, 1.144055, 0.0], [4.375224, 1.144055, 2.95376], [4.375224, 1.144055, 5.90752], [4.375224, 1.144055, 8.86128], [-1.46109, 10.853336, 2.95376], [-1.46109, 10.853336, 5.90752], [-1.46109, 10.853336, 8.86128], [-0.026263, 4.848927, 1.47688], [-0.026263, 4.848927, 4.43064], [-0.026263, 4.848927, 7.3844], [2.89422, 7.009311, 1.47688], [2.89422, 7.009311, 4.43064], [2.89422, 7.009311, 7.3844], [2.89422, 7.009311, 10.33816], [0.133352, 1.700759, 11.832046], [0.133352, 1.700759, 14.819819], [0.133352, 1.700759, 17.807592], [2.716427, 1.838043, 11.832046], [2.716427, 1.838043, 14.819819], [2.716427, 1.838043, 17.807592], [2.716427, 1.838043, -0.0], [0.10988, 6.065597, 11.832046], [0.10988, 6.065597, 14.819819], [0.10988, 6.065597, 17.807592], [2.877985, 6.17653, 11.832046], [2.877985, 6.17653, 14.819819], [2.877985, 6.17653, 17.807592], [2.877985, 6.17653, -0.0], [0.094466, 9.885419, 11.832046], [0.094466, 9.885419, 14.819819], [0.094466, 9.885419, 17.807592], [2.68972, 10.014821, 11.832046], [2.68972, 10.014821, 14.819819], [2.68972, 10.014821, 17.807592], [2.68972, 10.014821, -0.0], [4.275379, 0.016334, 10.33816], [4.275379, 0.016334, 13.325933], [4.275379, 0.016334, 16.313706], [4.275379, 0.016334, 19.301479], [1.431247, 3.733743, 13.325933], [1.431247, 3.733743, 16.313706], [1.431247, 3.733743, 19.301479], [4.381359, 3.947038, 10.33816], [4.381359, 3.947038, 13.325933], [4.381359, 3.947038, 16.313706], [4.381359, 3.947038, 19.301479], [-1.205162, 7.995172, 13.325933], [-1.205162, 7.995172, 16.313706], [-1.205162, 7.995172, 19.301479], [1.296515, 8.153105, 10.33816], [1.296515, 8.153105, 13.325933], [1.296515, 8.153105, 16.313706], [1.296515, 8.153105, 19.301479], [-1.458646, 11.726856, 13.325933], [-1.458646, 11.726856, 16.313706], [-1.458646, 11.726856, 19.301479], [2.957136, 4.036182, 11.832046], [2.957136, 4.036182, 14.819819], [2.957136, 4.036182, 17.807592], [-0.040671, 7.960462, 11.832046], [-0.040671, 7.960462, 14.819819], [-0.040671, 7.960462, 17.807592], [-0.040671, 7.960462, -0.0], [1.29331, 1.702451, 10.33816], [1.29331, 1.702451, 13.325933], [1.29331, 1.702451, 16.313706], [1.29331, 1.702451, 19.301479], [1.490793, 10.069649, 13.325933], [1.490793, 10.069649, 16.313706], [1.490793, 10.069649, 19.301479], [4.317387, 0.966297, 11.832046], [4.317387, 0.966297, 14.819819], [4.317387, 0.966297, 17.807592], [-1.501552, 10.782545, 11.832046], [-1.501552, 10.782545, 14.819819], [-1.501552, 10.782545, 17.807592], [-1.501552, 10.782545, -0.0], [0.045787, 4.989192, 10.33816], [0.045787, 4.989192, 13.325933], [0.045787, 4.989192, 16.313706], [0.045787, 4.989192, 19.301479], [2.934628, 7.237497, 13.325933], [2.934628, 7.237497, 16.313706], [2.934628, 7.237497, 19.301479]]}, "structure_after_relaxing_A": {"symbols": ["O", "O", "O", "O", "O", "O", "O", "O", "O", "O", "O", "O", "O", "O", "O", "O", "O", "O", "O", "O", "O", "O", "O", "O", "O", "O", "O", "O", "O", "O", "O", "O", "O", "O", "O", "O", "O", "O", "O", "O", "O", "O", "Al", "Al", "Al", "Al", "Al", "Al", "Al", "Al", "Al", "Al", "Ga", "Ga", "Ga", "Ga", "Ga", "Ga", "Ga", "Ga", "Ga", "Ga", "Ga", "Ga", "Ga", "Ga", "Ga", "Ga", "Ga", "Ga", "O", "O", "O", "O", "O", "O", "O", "O", "O", "O", "O", "O", "O", "O", "O", "O", "O", "O", "O", "O", "O", "O", "O", "O", "O", "O", "O", "O", "O", "O", "O", "O", "O", "O", "O", "O", "O", "O", "O", "O", "O", "O", "In", "In", "In", "Al", "Al", "Al", "Al", "Al", "Al", "Al", "Al", "Al", "Al", "Al", "Al", "Al", "Al", "Al", "Al", "Al", "Al", "Ga", "Ga", "Ga", "Ga", "Ga", "Ga", "Ga"], "cell": [[5.809, 0.0, 0.0], [-2.925066, 11.899769, 0.0], [0.0, 0.0, 20.795366]], "positions": [[0.212182, 1.853891, -0.019412], [0.227491, 1.930013, 2.936446], [0.21836, 1.962715, 5.90752], [0.225681, 1.866317, 8.86702], [2.75031, 2.0992, 2.943548], [2.754704, 2.111545, 5.90752], [2.74589, 2.075546, 8.852359], [0.056968, 6.008366, 0.016019], [0.033194, 5.948067, 2.954307], [0.033759, 5.935364, 5.90752], [0.05691, 5.994651, 8.83756], [2.822928, 5.925779, 2.945762], [2.833933, 5.91884, 5.90752], [2.833965, 5.939193, 8.886582], [0.058225, 9.841553, -0.045349], [0.086716, 9.784765, 2.953558], [0.085036, 9.783703, 5.90752], [0.092882, 9.799966, 8.854185], [2.73967, 9.956383, 2.939605], [2.744145, 9.946777, 5.90752], [2.730752, 9.942799, 8.883822], [4.286365, 0.049705, 1.467228], [4.305986, 0.058262, 4.43064], [4.305155, 0.054972, 7.385543], [1.576013, 3.855141, 1.472277], [1.589529, 3.864084, 4.43064], [1.583794, 3.861399, 7.380031], [1.516635, 3.801089, 10.2218], [4.132233, 4.022601, 1.511256], [4.138182, 4.002829, 4.43064], [4.139018, 4.01252, 7.348022], [-1.277534, 7.87586, 1.471329], [-1.268801, 7.844284, 4.43064], [-1.275239, 7.858447, 7.380683], [-1.245473, 7.917596, 10.336415], [1.279388, 8.013523, 1.454104], [1.271935, 7.977441, 4.43064], [1.275209, 7.987241, 7.380676], [1.507315, -0.035745, 1.397232], [1.518174, 0.041953, 4.43064], [1.521705, 0.019764, 7.394636], [1.487146, -0.072777, 10.417879], [2.939903, 4.036874, 0.062941], [2.94682, 4.050898, 2.966101], [2.953981, 4.054633, 5.90752], [2.944845, 4.036349, 8.790976], [-0.097932, 7.831251, 2.954783], [-0.094406, 7.811038, 5.90752], [-0.085136, 7.860523, 8.847816], [1.390379, 1.864745, 1.450341], [1.396392, 1.922382, 4.43064], [1.393439, 1.8921, 7.393136], [1.515996, 10.022614, 1.438113], [1.501408, 10.006443, 4.43064], [1.50215, 10.015318, 7.387247], [1.50639, 10.041072, 10.383475], [4.350925, 1.086272, -0.045893], [4.373361, 1.132794, 2.943303], [4.375224, 1.144055, 5.90752], [4.359166, 1.116212, 8.883875], [-1.458111, 10.85569, 2.936842], [-1.46109, 10.853336, 5.90752], [-1.468341, 10.834481, 8.877994], [-0.030852, 4.873093, 1.46912], [-0.026263, 4.848927, 4.43064], [-0.028962, 4.863302, 7.388756], [2.89295, 7.015084, 1.467369], [2.89422, 7.009311, 4.43064], [2.892586, 7.011869, 7.384936], [2.909748, 7.113168, 10.315153], [0.1393, 1.791284, 11.841355], [0.133352, 1.700759, 14.819819], [0.133859, 1.756257, 17.813618], [2.731263, 1.883261, 11.838804], [2.716427, 1.838043, 14.819819], [2.726661, 1.863675, 17.810813], [2.743116, 2.065771, -0.005618], [0.060125, 5.992945, 11.80942], [0.10988, 6.065597, 14.819819], [0.067255, 6.009559, 17.841492], [2.853978, 6.155459, 11.867096], [2.877985, 6.17653, 14.819819], [2.852894, 6.155816, 17.781091], [2.828136, 5.947895, -0.037333], [0.067704, 9.854013, 11.867002], [0.094466, 9.885419, 14.819819], [0.083385, 9.866085, 17.823987], [2.7292, 9.999874, 11.910675], [2.68972, 10.014821, 14.819819], [2.691854, 10.021072, 17.795229], [2.73023, 10.018858, -0.089324], [4.288625, 0.063468, 10.392219], [4.280392, 0.022229, 13.325641], [4.275379, 0.016334, 16.313706], [4.275009, 0.007508, 19.253173], [1.450669, 3.738744, 13.312232], [1.431247, 3.733743, 16.313706], [1.511293, 3.796957, 19.418897], [4.252172, 3.973637, 10.117735], [4.376811, 3.928682, 13.303755], [4.381359, 3.947038, 16.313706], [4.244103, 3.982889, 19.520888], [-1.203381, 7.969723, 13.329991], [-1.205162, 7.995172, 16.313706], [-1.243433, 7.919747, 19.306914], [1.271991, 8.040101, 10.353391], [1.286494, 8.139597, 13.332109], [1.296515, 8.153105, 16.313706], [1.290575, 8.10377, 19.301734], [-1.450456, 11.758671, 13.344069], [-1.458646, 11.726856, 16.313706], [-1.437938, 11.79321, 19.282986], [2.98488, 4.059551, 11.772592], [2.957136, 4.036182, 14.819819], [2.978662, 4.047971, 17.85951], [-0.067557, 7.901882, 11.82414], [-0.040671, 7.960462, 14.819819], [-0.060265, 7.921957, 17.825458], [-0.085701, 7.885509, 0.000265], [1.344653, 1.810637, 10.369614], [1.305295, 1.739963, 13.340134], [1.29331, 1.702451, 16.313706], [1.3428, 1.786737, 19.28662], [1.484338, 10.05953, 13.345434], [1.490793, 10.069649, 16.313706], [1.487102, 10.041996, 19.273134], [4.337019, 1.019163, 11.866786], [4.317387, 0.966297, 14.819819], [4.328915, 0.984212, 17.790986], [-1.486356, 10.806383, 11.864216], [-1.501552, 10.782545, 14.819819], [-1.499803, 10.792362, 17.814424], [-1.482644, 10.823441, -0.038641], [0.007618, 4.911193, 10.305089], [0.048471, 4.969872, 13.334134], [0.045787, 4.989192, 16.313706], [0.005534, 4.917384, 19.345826], [2.928028, 7.240456, 13.332711], [2.934628, 7.237497, 16.313706], [2.904141, 7.124944, 19.329633]]}}, "run_times": ["r²SCAN relaxation of a strained layer in the DFT code (20 atoms): 37 s on 16 vCPUs (AMD EPYC).", "r²SCAN bands and permittivity of a strained layer in the DFT code (20 atoms): 96 s on 16 vCPUs (AMD EPYC).", "r²SCAN, HSE06, dielectric-dependent hybrid and spin–orbit levels of a strained layer in the DFT code (20 atoms): 104 s on 16 vCPUs (AMD EPYC).", "r²SCAN relaxation of a strained layer in the DFT code (20 atoms): 41 s on 16 vCPUs (AMD EPYC).", "r²SCAN bands and permittivity of a strained layer in the DFT code (20 atoms): 255 s on 16 vCPUs (AMD EPYC).", "r²SCAN, HSE06, dielectric-dependent hybrid and spin–orbit levels of a strained layer in the DFT code (20 atoms): 111 s on 16 vCPUs (Intel Xeon).", "r²SCAN relaxation of the superlattice (140 atoms): 248 s on 16 vCPUs (AMD EPYC)."]}